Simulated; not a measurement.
{"formula": "Y5Cu2Sn", "space_group": "I4/mcm", "property": "magnetic ground state among collinear orders", "method": {"name": "r²SCAN", "program": "dft", "known_error": "On metals with no moment on V to Ni or in an f shell in our tests, it told rightly whether a magnet has a net moment or is an antiferromagnet in 4 of 7, gave moments to 7 of 18 that have no magnetic order, and made weak magnets' moments several times too large. Its competing phases and elements may have used any of our builds. Put on one zero, their energies agreed within 0.13 meV per atom in nine of ten, but about one magnetic run in fifty ended in another state."}, "notes": ["The moments are spins alone, and a site's is that within a sphere whose radius is about 0.4 of its atom's shortest bond.", "A label such as Y1 counts that element's sites, in the structure's order.", "The values leave out spin–orbit coupling."], "caution": "Some of these results are doubtful; see the notes after them.", "values": {"magnetic_order": "antiferromagnetic", "kind_of_order_is_decided_in_this_method": true, "net_moment_μB_per_formula_unit": 0.0, "site_moments_μB": {"Y1": [0.16, -0.16], "Y2": [0.05, -0.05], "Cu": [0.05, -0.05]}, "list_of_orders": [{"order": "the ground state's order (spins opposed in all of the Y1–Y1 pairs at 6.57 Å)", "energy_meV_per_magnetic_atom": -9.0}, {"order": "parallel spins (no moment on Y)", "energy_meV_per_magnetic_atom": 0}]}, "structure": {"cell": {"a": 7.874, "c": 13.143}, "sites": [["Y", "4c", 0, 0, 0], ["Y", "16l", 0.1579, 0.6579, 0.1413], ["Cu", "8h", 0.3728, 0.8728, 0], ["Sn", "4a", 0, 0, 0.25]], "relaxed_in": "r²SCAN", "starting_structure": "a calculated one from the Alexandria database"}, "ground_state": {"method": "r²SCAN", "program": "dft", "energy_above_hull_meV_per_atom": 23}, "notes_on_the_results": {"notes": ["By their coarse meshes of k-points, the list's energies can be several meV off.", "Spins are parallel out to 5.57 Å, and opposed in all of the Y1–Y1 pairs at 6.57 Å and in none at 7.87 Å. The spins form alternating (001) layers, 6.6 Å apart. DFT often gives a metal weak moments that the real one lacks, so this one's may not be real.", "This is the lowest state found from nine collinear starts. The list's distances and energies, per magnetic atom, are from rougher runs with fewer k-points, on the structure relaxed from parallel spins. With the full k-points, and relaxed only where that promised a gain, this state lies 7.6 meV per magnetic atom below parallel spins. Relaxing this order promised next to no gain, so its structure is the one to which the parallel start relaxed. The atoms that count as magnetic here are 1/5 of the Y."]}}